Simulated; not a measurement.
{"formula": "Ni3Ir", "space_group": "I4/mmm", "property": "optical response and colour of a metal", "method": {"name": "r²SCAN", "program": "dft", "known_error": "In our tests on 21 metals, its reflectance near 633 nm missed the measured one by 4 percentage points in the median, but by 19 to 28 in copper, TiN and AuAl₂, and in an earlier test by 38 in VN."}, "notes": ["The spectrum is that of independent particles, without local fields or spin–orbit coupling. The free electrons' damping isn't calculated, but taken as 0.1 eV. The transitions between bands are smeared by 0.1 eV, and their lifetimes, which would smooth peaks and dips, are left out.", "A reflectance is a flat surface's at normal incidence, and the colour is that of its mirror reflection in daylight. They and ε are means over polarisations. The film is free-standing and has that mean ε, and the sunlight is AM1.5G. The sphere is far smaller than the wavelength, and a value for a range is a mean over photon energy.", "These are the figures of the magnetic order that is given, and can change much with that order. The plasma energy and colour can be far off if the moments are false.", "The lowest plasmon is taken as the first energy at which ε₁ rises through zero with an ε₂ under 2, or under 5 if that zero is sharp.", "The remaining notes are on the crystal's structure and ground state.", "The magnetic orders were compared without spin–orbit coupling, which is strong on Ir, and can change which is lowest.", "r²SCAN can give a metal moments that are too large, or that the real one lacks, and can choose the wrong order."], "values": {"unscreened_plasma_energy_of_free_electrons_eV": 5.42, "least_unscreened_plasma_energy_over_polarisations_eV": 4.08, "polarisation_of_plasmon_and_onset": "across c", "lowest_plasmon_eV": null, "interband_onset_eV": null, "reflectance_percent": {"450 nm": 66, "550 nm": 68, "633 nm": 70, "650 nm": 70}, "permittivity_at_633_nm": {"ε1": -15, "ε2": 30}, "interband_ε2": {"0.5 eV": 95, "0.75 eV": 74, "1 eV": 67, "1.25 eV": 51, "1.5 eV": 39, "2 eV": 29, "3 eV": 16, "5 eV": 4.9}, "plasmonic_quality_−ε1/ε2_at_633_nm": 0.49, "colour_CIELAB": {"L*": 86, "a*": 0, "b*": 2, "C*": 2}, "sunlight_absorbed_by_an_opaque_piece_percent": 28, "daylight_through_a_10_nm_film_percent": 14, "width_of_hyperbolic_range_eV": 0.0, "absorption_of_a_small_sphere_in_water_um2_per_um3": {"400 to 700 nm": 10, "700 to 1350 nm": 2.8}, "mean_interband_ε2_from_800_to_2500_nm": 62}, "structure": {"cell": {"a": 3.579, "c": 7.241}, "sites": [["Ni", "2a", 0, 0, 0], ["Ni", "4d", 0, 0.5, 0.25], ["Ir", "2b", 0, 0, 0.5]], "relaxed_in": "r²SCAN", "starting_structure": "a calculated one from the Alexandria database"}, "ground_state": {"method": "r²SCAN", "program": "dft", "energy_above_hull_meV_per_atom": 24, "magnetic_order": "ferromagnetic"}, "notes_on_the_results": {"notes": ["The free electrons' plasma energy is 5.42 eV (6.0 across c and 4.1 along c). The plasmon is given for light polarised across c, where the crystal conducts best. That polarisation's ε₁ first rises through zero at 8.66 eV, but with an ε₂ of 2.9 that is too damped to count as a plasmon. With such a loss a zero counts only if its width is under a fifth of its energy, and this one's width is more than that energy. That polarisation has no plasmon up to 24 eV.", "Up to 8 eV, the mean ε₂ of the transitions between bands has a local peak of 5.0 at 6.9 eV. For light polarised across c, the ε₂ of the transitions between bands is already over 1 at 0.3 eV, the lowest energy that is looked at, so no onset is given.", "The absorption of a small sphere of it in water has no strong, clear peak between 0.5 and 5 eV, but rises to 108 μm² per μm³ by 5 eV. The sphere's plasmon needs ε₁ near −3.5 and a small ε₂.", "From 0.67 eV to 0.78 eV, ε₁ is negative for one polarisation and positive for another. But to count as hyperbolic it has to be larger in size than ε₂ in both, and no such range is 0.05 eV wide. Within that stretch it comes nearest at 0.72 eV, where ε is −47 + 78i across c and 4.0 + 90i along c.", "The remaining notes are on the crystal's structure and ground state.", "Another structure of this formula, one from Alexandria in space group Pnma, lies 9 meV per atom below the crystal."]}, "run_times": {"this_property": ["r²SCAN single point with independent-particle optics (4 atoms, 4,800 k-points, 36 empty bands, k·p interpolation between the k-points, spin-polarised): 36 min on 4 vCPUs (AMD EPYC)."]}}